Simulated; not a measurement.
{"formula": "Sr2Cu2GaAlO7", "space_group": "Ima2", "property": "relaxed structure and formation energy", "method": {"name": "r²SCAN", "program": "dft", "known_error": "On oxides and halides in our tests, it missed measured formation enthalpies by 0.07 eV per atom and volumes by 1% on average. Its competing phases and elements may have used any of our builds. Put on one zero, their energies agreed within 0.13 meV per atom in nine of ten, but about one magnetic run in fifty ended in another state."}, "notes": ["A learned potential took the relaxation's first steps, and DFT finished it. No distortion of lower symmetry was looked for, except any that an order of spins or orbitals brings, so the crystal may be unstable against one.", "The hull is built from a list of measured and predicted phases of these elements, in the same method. Most of those were relaxed by a learned potential and then loosely by DFT, which in a few left the potential's cell as it was.", "In our tests the cohesive energies of 22 transition metals missed by 0.4 eV per atom on average, and a compound carries its elements' errors in proportion.", "A label such as O1 counts that element's sites, in the structure's order.", "Our list of phases has no other structure of this formula, so none was compared.", "The relaxed crystal is itself among the listed phases, one from the Materials Project.", "r²SCAN can choose the wrong magnetic order, or give one to a crystal that really has none."], "caution": "Some of these results are doubtful; see the notes after them.", "values": {"formation_energy_eV_per_atom": -2.197, "energy_above_hull_meV_per_atom": 78, "cohesive_energy_eV_per_atom": 5.1, "band_gap_eV": 1.36, "gap_is_direct": false, "least_direct_gap_eV": 1.38, "density_g_per_cm3": 5.29, "volume_Å3_per_atom": 12.33, "magnetic_order": "antiferromagnetic", "kind_of_order_is_decided_in_this_method": true, "net_moment_μB_per_formula_unit": 0.0, "dimensions_of_bonding": 3, "is_polar": true, "nearest_neighbours_Å": {"Al–O": 1.82, "Ga–O": 1.84, "Cu–O": 1.95, "Sr–O": 2.45}, "neighbours": {"Sr": "7 O at 2.45 to 2.97 Å [1 more O at 3.18 Å]", "Cu": "5 O (2 at 1.95, 2 at 1.96 and 1 at 2.63 Å) and 1 Cu at 2.69 Å [CuO₄ square]", "Ga": "4 O (2 at 1.84, 1 at 1.88 and 1 at 1.89 Å) [GaO₄, with angles of 101, 102, 107 and 140°]", "Al": "4 O at 1.82 Å [AlO₄ tetrahedron, angles 94 to 119°]", "O1": "2 Ga at 1.88 and 1.89 Å (120° apart) and 2 Sr at 2.45 Å", "O2 and O3": "1 Al at 1.82 Å, 2 Cu at 1.95 to 1.96 Å and 1 Sr at 2.55 Å", "O4": "1 Ga at 1.84 Å, 4 Sr at 2.49 to 2.97 Å and 1 Cu at 2.63 Å"}, "shortest_distances_of_other_pairs_Å": {"Cu–Al": 2.95, "Ga–Ga": 3.26, "Sr–Cu": 3.3, "Sr–Ga": 3.31, "Sr–Al": 3.41, "Sr–Sr": 3.64, "Al–Al": 3.75}, "lowest_mixture_of_other_formulas": [{"formula": "Sr3Ga4O9", "space_group": "P-1", "share_of_atoms": 0.308, "formation_energy_eV_per_atom": -2.548, "structure_is_from": "the Materials Project"}, {"formula": "SrAl2O4", "space_group": "P2_1", "share_of_atoms": 0.269, "formation_energy_eV_per_atom": -3.323, "structure_is_from": "the Materials Project"}, {"formula": "SrCuO2", "space_group": "Cmcm", "share_of_atoms": 0.231, "formation_energy_eV_per_atom": -1.941, "structure_is_from": "the Materials Project"}, {"formula": "CuO", "space_group": "C2/c", "share_of_atoms": 0.192, "formation_energy_eV_per_atom": -0.771, "structure_is_from": "the Materials Project"}], "energy_above_that_mixture_meV_per_atom": 78}, "structure": {"cell": {"a": 22.822, "b": 5.346, "c": 5.256}, "sites": [["Sr", "8c", 0.1494, 0.0139, 0], ["Cu", "8c", 0.059, 0.501, 0.009], ["Ga", "4b", 0.25, 0.5693, 0.9582], ["Al", "4a", 0, 0, 0.0088], ["O", "4b", 0.25, 0.6076, 0.601], ["O", "8c", 0.0539, 0.1789, 0.1878], ["O", "8c", 0.0546, 0.6776, 0.3321], ["O", "8c", 0.1741, 0.0321, 0.52]], "relaxed_in": "r²SCAN", "before_relaxation": {"source": "a calculated one from the Alexandria database", "space_group": "Ima2", "cell": {"a": 23.142, "b": 5.405, "c": 5.302}, "sites": [["Sr", "8c", 0.15, 0.0154, 0], ["Cu", "8c", 0.0583, 0.5014, 0.0091], ["Ga", "4b", 0.25, 0.5688, 0.9606], ["Al", "4a", 0, 0, 0.0084], ["O", "4b", 0.25, 0.6066, 0.6016], ["O", "8c", 0.0539, 0.1782, 0.187], ["O", "8c", 0.0548, 0.6763, 0.3335], ["O", "8c", 0.1746, 0.0348, 0.5232]]}}, "notes_on_the_results": {"notes": ["Through its 7 O, Sr shares edges with 4 Sr, 4 Cu, 2 Ga and 1 Al, and corners with 5 Sr and 2 Ga. Through its 5 O, Cu shares edges with 4 Sr, and corners with 4 Cu (Cu–O–Cu 147 to 148°), 1 Ga and 4 Al. Through its 4 O, Ga shares edges with 4 Sr, and corners with 4 Sr, 2 Cu and 2 Ga (Ga–O–Ga 120°). Through its 4 O, Al shares edges with 2 Sr, and corners with 8 Cu.", "The formation energy is relative to fcc Sr (ferromagnetic in r²SCAN, unlike the real metal; the moments lower that metal by about 8 meV per Sr atom), fcc Cu, α-Ga, fcc Al and O₂ molecules.", "The band gap is indirect, from the zone-boundary point k = (0, 0.5, 0.5) to a point near k = (1, 0.41, 0.44). At their nearest, the two edges' k-points lie 0.13 Å⁻¹ apart. The least direct gap lies at the zone-boundary point k = (0, 0.5, 0.5). Here k is in the reciprocal axes of the conventional cell.", "Without a U, the gap in r²SCAN of a compound with moments on an open d shell can be several times too narrow."]}, "run_times": {"relaxation_and_ground_state": ["The learned potential PET-MAD, first guess at the structure, which DFT may not use (26 atoms): 16 s on 4 vCPUs (Intel Xeon).", "r²SCAN single point, 3 runs (26 atoms): from 29 s (100 k-points, light settings) to 55 s (36 k-points, spin-polarised) on 4 vCPUs (AMD EPYC), summing to 2.1 min.", "r²SCAN single point, 14 runs (spin-polarised): from 22 s (26 atoms, 100 k-points, light settings) to 52 s (26 atoms, 320 k-points) on 16 vCPUs (AMD EPYC), summing to 8.2 min.", "r²SCAN relaxation, 2 runs (26 atoms, 147 k-points, spin-polarised): 59 s (6 steps) and 76 s (7 steps) on 16 vCPUs (AMD EPYC).", "r²SCAN single point with band energies, 3 runs (26 atoms, 147 k-points, spin-polarised): from 61 s (bands at 38 k-points) to 83 s (bands at 84 k-points) on 16 vCPUs (AMD EPYC), summing to 3.5 min.", "Together these used 3.9 vCPU-hours."]}}